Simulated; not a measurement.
{"material": "amorphous Zr₇₇Al₁₂Ti₁₁ oxide", "nominal_atomic_percent": {"Al": 4.08, "O": 65.99, "Ti": 3.74, "Zr": 26.19}, "how_its_cells_were_made": "The learned potential PET-MAD-S 1.6 cooled 6 melts of about 100 atoms (starting temperature 3700 to 4200 K) at 81 to 240 K/ps, with its pressure corrected to DFT's, to 45% of their starting temperature, and then to 300 K in a few ps. VASP, in r²SCAN+rVV10 without spin, then relaxed each glass's atoms and volume at 0 K. Springs kept the hot anions from pairing. So fast a quench leaves more disorder than a real glass has, and the composition may really crystallise or unmix.", "cell": "Number 3 of 6. One cell's values scatter about the glass's.", "atoms_in_the_cell": {"Al": 4, "O": 64, "Ti": 3, "Zr": 26}, "structure": {"method": "A learned potential's quench, last relaxed in r²SCAN+rVV10 by our DFT code.", "cubic_cell_side_angstrom": 10.57, "positions_angstrom": {"Al": [[0.5, 5.73, 10.24], [4.46, 2.66, 6.77], [10.46, 5.17, 2.39], [6.96, 2.78, 4.28]], "O": [[7.18, 4.2, 8.32], [1.03, 9.91, 9.98], [1.58, 4.5, 2.4], [5.77, 2.23, 5.47], [4.93, 7.62, 3.96], [7.21, 7.36, 7.5], [0.75, 4.68, 7.22], [6.98, 4.28, 3.37], [8.9, 0.8, 0.05], [1.17, 2.59, 4.25], [0.52, 0.55, 5.18], [8.14, 7.37, 10.17], [0.46, 6.6, 1.29], [1.12, 1.72, 8.99], [4.44, 10.1, 2.45], [8.37, 3.64, 5.45], [6.07, 5.69, 0.76], [7.67, 3.41, 0.72], [9.59, 3.48, 2.94], [2.8, 10.12, 4.34], [9.83, 0.92, 2.87], [0.11, 7.97, 6.76], [2.28, 6.79, 7.27], [1.05, 1.64, 1.18], [6.47, 5.9, 5.39], [7.06, 10.29, 1.86], [10.2, 9.05, 4.04], [8.01, 1.34, 7.86], [4.28, 4.57, 3.28], [0.49, 10.27, 7.45], [10.16, 4.44, 0.67], [4.59, 4.46, 6.58], [9.25, 2.85, 9.29], [7.78, 7.84, 4.17], [3.74, 0.51, 10.43], [8.65, 5.91, 2.22], [2.96, 10.4, 7.76], [5.78, 8.71, 10.29], [5.84, 2.02, 2.88], [2.04, 5.1, 9.82], [8.91, 9.42, 8.86], [9.52, 5.55, 9.14], [2.4, 4.77, 5.16], [5.9, 9.64, 7.22], [5.32, 2.71, 0.31], [5.45, 1.65, 7.9], [6.4, 0.46, 9.97], [9.17, 9.0, 1.55], [10.33, 5.74, 4.11], [3.51, 8.38, 9.21], [3.14, 1.88, 2.89], [3.39, 1.7, 5.68], [2.38, 7.19, 4.48], [4.74, 7.17, 6.52], [0.52, 7.51, 9.48], [4.58, 5.74, 8.93], [9.19, 5.93, 6.48], [8.44, 9.79, 5.92], [1.65, 9.5, 2.05], [3.4, 7.36, 1.4], [6.05, 10.09, 4.7], [2.97, 2.89, 7.78], [10.3, 2.28, 6.81], [7.95, 1.27, 4.51]], "Ti": [[1.93, 0.89, 10.36], [10.22, 9.53, 5.75], [2.52, 3.69, 3.56]], "Zr": [[8.18, 5.49, 0.39], [9.38, 4.03, 7.52], [7.76, 9.42, 0.04], [0.38, 8.52, 0.88], [7.04, 2.43, 9.44], [4.73, 10.08, 8.82], [6.01, 5.69, 7.47], [1.77, 8.61, 8.18], [8.32, 9.82, 3.42], [9.07, 7.39, 8.21], [4.45, 0.81, 4.16], [5.38, 0.78, 1.22], [4.6, 7.1, 10.48], [1.39, 0.65, 3.22], [2.74, 4.9, 8.06], [9.63, 2.46, 1.15], [1.75, 1.39, 6.91], [9.8, 2.31, 4.64], [4.1, 5.98, 4.95], [0.84, 6.17, 5.76], [8.21, 5.75, 4.31], [6.25, 8.17, 5.58], [5.66, 4.0, 1.86], [3.26, 8.45, 3.11], [9.77, 0.8, 8.72], [6.84, 0.66, 6.41]]}}, "density": {"method": "The volume that VASP's r²SCAN+rVV10 gave after the learned potential's quench.", "known_error": "It was 4% from the measured density (root mean square) in 45 oxide glasses and dense films.", "g_per_cm3": 5.13}, "thermal_conductivity": {"method": "Calculated by the harmonic theory of Allen and Feldman, in r²SCAN+rVV10 without spin, by our plane-wave PAW DFT code. That relaxed the cell's atoms again at its volume, to 0.003 eV/Å, and found its force constants by perturbation theory, at 500 eV and Γ. They were interpolated to 4×4×4 wavevectors, with the long-ranged forces of the Born charges. A mode's diffusivity sums its couplings to the others by the heat flux, and we gave that sum's delta function a Gaussian's standard deviation of 1.2 meV, which is four spacings of the lower half of the modes. The modes have Bose–Einstein statistics, and the structure is frozen at every temperature. Anharmonicity, the long free paths of sound waves, any electrons' heat and a film's interfaces are left out.", "known_error": "It usually reads low, and it failed its check on films. For about 55 bulk oxide glasses at room temperature, it gave a median 0.8 of the measured value, and 0.65 to 1.1 for eight in ten. About a quarter of those were measured as diffusivities, which we multiplied by our own heat capacities. For 19 oxide and nitride films the median was 0.8 too, but that range was 0.5 to 1.6, and it predicted the changes between one laboratory's films no better than assuming none. In–Zn and In–Ga–Zn oxides read 0.45 to 0.75, and no oxide of Hf or Zr could be checked. Other temperatures are nearly unchecked, and the cold values can be much lower still, as Si₃N₄'s was at 100 K.", "at_300_k_w_per_m_k": 1.08, "along_x_y_and_z_at_300_k_w_per_m_k": [1.13, 1.05, 1.05], "by_temperature_w_per_m_k": {"100 K": 0.49, "150 K": 0.716, "200 K": 0.88, "250 K": 0.995, "300 K": 1.08, "400 K": 1.18, "500 K": 1.23, "600 K": 1.26}}, "dielectric_response": {"method": "Perturbation theory in r²SCAN+rVV10 by our DFT code, on a shifted 2×2×2 mesh, with the ions' part from the harmonic modes at Γ. One soft mode can dominate that part in a cell.", "known_error": "These weren't themselves checked against measurements. In 356 oxide cells both constants were a median 2% above those of a method in VASP, whose static constant erred by about 25% against measured oxides. That one was 1.6 to 1.8 times too high for five of nine films with much La or Zr, and only 0.4 to 0.6 of the four highest measured constants, those of Nb₂O₅, SrTa₂O₆, LaLuO₃ and a bismuth borate.", "electronic_dielectric_constant": 4.54, "static_dielectric_constant": 20.8, "mean_born_charges_e": {"Al": 3.15, "O": -2.48, "Ti": 4.33, "Zr": 5.11}}, "notes_on_the_results": {"remarks": ["1 of the 6 melts showed Bragg peaks at first, and ended amorphous only when cooled again, faster."]}, "run_times": ["r²SCAN+rVV10 relaxation, perturbation theory with a field and Allen–Feldman sums in our DFT code (97 atoms): 434 s on 16 vCPUs (AMD EPYC)."]}